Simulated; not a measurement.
{"formula": "MgHf4Rh5", "space_group": "P4/mmm", "property": "relaxed structure and formation energy", "method": {"name": "r²SCAN", "program": "dft", "known_error": "On alloys and other crystals with few anions or none in our tests, it missed measured formation enthalpies by 0.05 eV per atom and volumes by 1.5% on average. Its competing phases and elements may have used any of our builds. Put on one zero, their energies agreed within 0.13 meV per atom in nine of ten, but about one magnetic run in fifty ended in another state."}, "notes": ["A learned potential took the relaxation's first steps, and DFT finished it. No distortion of lower symmetry was looked for, except any that an order of spins or orbitals brings, so the crystal may be unstable against one.", "The values with spin–orbit coupling rest on a further run, with no atom moved. All the others leave it out.", "The hull is built from a list of measured and predicted phases of these elements, in the same method. Most of those were relaxed by a learned potential and then loosely by DFT, which in a few left the potential's cell as it was.", "In our tests the cohesive energies of 22 transition metals missed by 0.4 eV per atom on average, and a compound carries its elements' errors in proportion.", "The states at the Fermi level are averaged over about 0.1 eV.", "A label such as Hf1 counts that element's sites, in the structure's order.", "The formation energy is relative to hcp Mg, hcp Hf and fcc Rh.", "Our list of phases has no other structure of this formula, so none was compared."], "values": {"formation_energy_eV_per_atom": -0.883, "energy_above_hull_meV_per_atom": 47, "cohesive_energy_eV_per_atom": 6.32, "band_gap_eV": 0.0, "states_at_fermi_level_per_eV_per_atom": 0.6, "unenhanced_sommerfeld_coefficient_mJ_per_K2_per_mol_of_atoms": 1.41, "density_g_per_cm3": 12.35, "volume_Å3_per_atom": 16.84, "magnetic_order": "none", "formation_energy_with_spin_orbit_eV_per_atom": -0.889, "band_gap_with_spin_orbit_eV": 0.0, "states_at_fermi_level_with_spin_orbit_per_eV_per_atom": 0.62, "dimensions_of_bonding": 3, "is_polar": false, "nearest_neighbours_Å": {"Hf–Rh": 2.73, "Mg–Rh": 2.82}, "neighbours": {"Mg": "8 Rh at 2.82 Å, 2 Hf at 3.02 Å and 4 Mg at 3.28 Å", "Hf1": "8 Rh (4 at 2.73 and 4 at 2.84 Å), 1 Mg at 3.02 Å and 5 Hf (1 at 3.21 and 4 at 3.28 Å)", "Hf2": "8 Rh (4 at 2.80 and 4 at 2.81 Å) and 6 Hf (1 at 3.16, 1 at 3.21 and 4 at 3.28 Å)", "Rh1": "8 Hf at 2.81 Å and 6 Rh (2 at 3.15 and 4 at 3.28 Å)", "Rh2": "4 Hf at 2.73 Å, 4 Mg at 2.82 Å and 2 Rh at 3.07 and 3.19 Å", "Rh3": "8 Hf (4 at 2.80 and 4 at 2.84 Å) and 6 Rh (1 at 3.07, 1 at 3.15 and 4 at 3.28 Å)"}, "lowest_mixture_of_other_formulas": [{"formula": "HfRh", "space_group": "Cmcm", "share_of_atoms": 0.6, "formation_energy_eV_per_atom": -0.946, "structure_is_by_analogy": true}, {"formula": "MgHfRh2", "space_group": "Fm-3m", "share_of_atoms": 0.4, "formation_energy_eV_per_atom": -0.906, "structure_is_from": "the Materials Project"}], "energy_above_that_mixture_meV_per_atom": 47}, "structure": {"cell": {"a": 3.283, "c": 15.622}, "sites": [["Mg", "1a", 0, 0, 0], ["Hf", "2g", 0, 0, 0.1935], ["Hf", "2g", 0, 0, 0.3987], ["Rh", "1d", 0.5, 0.5, 0.5], ["Rh", "2h", 0.5, 0.5, 0.102], ["Rh", "2h", 0.5, 0.5, 0.2986]], "relaxed_in": "r²SCAN", "before_relaxation": {"source": "a calculated one from the Alexandria database", "space_group": "P4/mmm", "cell": {"a": 3.275, "c": 15.965}, "sites": [["Mg", "1a", 0, 0, 0], ["Hf", "2g", 0, 0, 0.1924], ["Hf", "2g", 0, 0, 0.3984], ["Rh", "1d", 0.5, 0.5, 0.5], ["Rh", "2h", 0.5, 0.5, 0.1023], ["Rh", "2h", 0.5, 0.5, 0.2975]]}}, "notes_on_the_results": {"notes": ["No lower state came from starting with parallel or opposed spins."]}, "run_times": {"relaxation_and_ground_state": ["The learned potential PET-MAD, first guess at the structure, which DFT may not use (10 atoms): 8 s on 4 vCPUs (Intel Xeon).", "r²SCAN single point, 10 runs (10 atoms): from 15 s (256 k-points, light settings) to 48 s (256 k-points, spin-polarised, light settings) on 4 vCPUs (Intel Xeon), summing to 5.0 min.", "r²SCAN single point, 2 runs (20 atoms, 128 k-points, spin-polarised, light settings): 11 to 21 s each on 16 vCPUs.", "r²SCAN relaxation (10 atoms, 256 k-points, 6 steps): 16 s on 16 vCPUs (Intel Xeon).", "r²SCAN single point with band energies (10 atoms, 288 k-points, bands at 141 k-points): 18 s on 16 vCPUs (Intel Xeon).", "r²SCAN single point with density of states (10 atoms, 162 k-points, 1,296-point k-mesh for the density of states): 41 s on 4 vCPUs (Intel Xeon).", "r²SCAN+SOC single point with density of states (10 atoms, 162 k-points, 1,296-point k-mesh for the density of states): 34 s on 16 vCPUs (Intel Xeon).", "Together these used 50 vCPU-minutes."]}}